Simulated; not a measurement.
{"formula": "BaNiPtIn2", "space_group": "P4/nmm", "property": "optical response and colour of a metal", "method": {"name": "r²SCAN", "program": "dft", "known_error": "In our tests on 21 metals, its reflectance near 633 nm missed the measured one by 4 percentage points in the median, but by 19 to 28 in copper, TiN and AuAl₂, and in an earlier test by 38 in VN."}, "notes": ["The spectrum is that of independent particles, without local fields or spin–orbit coupling. The free electrons' damping isn't calculated, but taken as 0.1 eV. The transitions between bands are smeared by 0.1 eV, and their lifetimes, which would smooth peaks and dips, are left out.", "A reflectance is a flat surface's at normal incidence, and the colour is that of its mirror reflection in daylight. They and ε are means over polarisations. The film is free-standing and has that mean ε, and the sunlight is AM1.5G. The sphere is far smaller than the wavelength, and a value for a range is a mean over photon energy.", "The lowest plasmon is taken as the first energy at which ε₁ rises through zero with an ε₂ under 2, or under 5 if that zero is sharp. The strongest peak of energy loss can lie far higher. Over 8 eV ε₁ often grazes zero, so the plasmon can be many eV wide, and another zero could have counted. Its energy hasn't been tested against measurement."], "values": {"unscreened_plasma_energy_of_free_electrons_eV": 4.37, "least_unscreened_plasma_energy_over_polarisations_eV": 2.93, "polarisation_of_plasmon_and_onset": "across c", "lowest_plasmon_eV": 10.98, "interband_onset_eV": null, "reflectance_percent": {"450 nm": 46, "550 nm": 60, "633 nm": 64, "650 nm": 64}, "permittivity_at_633_nm": {"ε1": -9.5, "ε2": 15}, "interband_ε2": {"0.5 eV": 47, "0.75 eV": 43, "1 eV": 29, "1.25 eV": 29, "1.5 eV": 21, "2 eV": 14, "3 eV": 7.9, "5 eV": 4.4}, "plasmonic_quality_−ε1/ε2_at_633_nm": 0.64, "colour_CIELAB": {"L*": 81, "a*": 0, "b*": 13, "C*": 13}, "sunlight_absorbed_by_an_opaque_piece_percent": 38, "daylight_through_a_10_nm_film_percent": 37, "width_of_hyperbolic_range_eV": 0.0, "absorption_of_a_small_sphere_in_water_um2_per_um3": {"400 to 700 nm": 27, "700 to 1350 nm": 5.6}, "mean_interband_ε2_from_800_to_2500_nm": 33}, "structure": {"origin_choice": 2, "cell": {"a": 4.675, "c": 10.732}, "sites": [["Ba", "2c", 0.25, 0.25, 0.2354], ["Ni", "2a", 0.75, 0.25, 0], ["Pt", "2c", 0.25, 0.25, 0.6369], ["In", "2b", 0.75, 0.25, 0.5], ["In", "2c", 0.25, 0.25, 0.8966]], "relaxed_in": "r²SCAN", "starting_structure": "a calculated one from the Open Quantum Materials Database"}, "ground_state": {"method": "r²SCAN", "program": "dft", "energy_above_hull_meV_per_atom": 99, "magnetic_order": "none"}, "notes_on_the_results": {"notes": ["The free electrons' plasma energy is 4.37 eV (4.9 across c and 2.9 along c). The plasmon is given for light polarised across c, where the crystal conducts best. That polarisation's ε₁ first rises through zero at 5.30 eV, but with an ε₂ of 4.0 that is too damped to count as a plasmon. With such a loss a zero counts only if its width is under a fifth of its energy, and this one's width is 3.38 eV. The lowest zero that is sharp, or has little loss, is the plasmon at 10.98 eV.", "For light polarised across c, the ε₂ of the transitions between bands is already over 1 at 0.3 eV, the lowest energy that is looked at, so no onset is given. A clear window, in which it stays under 1 just above the plasmon, is looked for only where the plasmon lies under 5 eV.", "At 633 nm, depending on the polarisation, it reflects 66% across c and 61% along c, a contrast of 5 points.", "The absorption of a small sphere of it in water has no strong, clear peak between 0.5 and 5 eV, but rises to 84 μm² per μm³ by 5 eV. The sphere's plasmon needs ε₁ near −3.5 and a small ε₂.", "From 5.30 eV to 5.84 eV, ε₁ is negative for one polarisation and positive for another, and that is the widest of several such stretches. But to count as hyperbolic it has to be larger in size than ε₂ in both, and no such range is 0.05 eV wide. Within that stretch it comes nearest at 5.56 eV, where ε is 0.50 + 4.4i across c and −0.97 + 4.1i along c."]}, "run_times": {"this_property": ["r²SCAN single point with independent-particle optics (10 atoms, 256 k-points, 128-point k-mesh for the optics, 172 bands, k·p interpolation between the k-points): 2.6 min on 4 vCPUs (AMD EPYC)."]}}